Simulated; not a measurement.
{"formula": "Ti2GeC", "space_group": "P6_3/mmc", "property": "shifts of the vibrations at Γ with pressure", "method": {"name": "harmonic modes at Γ, from force constants by perturbation theory in r²SCAN, in cells with 2% less and more volume, with the shape and atoms relaxed", "program": "The DFT code, with our own scripts for the modes and their slopes", "known_error": "In our only test on a metal, Sb, the slope was nearly twice the measured one, while in 14 insulators without moments, half of 62 measured slopes, all under 10 cm⁻¹ per GPa, were met within 0.4."}, "notes": ["A Grüneisen parameter is −d ln ν/d ln V, and a slope is that times the frequency over the bulk modulus, both at zero pressure and 0 K.", "In our tests, two codes' Grüneisen parameters differed by up to 0.15 for lines above 170 cm⁻¹, and mostly by up to 0.4 for those from 90 to 150, and none under 90 was compared. For a line near 90 cm⁻¹ that pressure softens fast, they were −5.9 and −4.4.", "In our tests on 20 non-magnetic metals in r²SCAN, 1.5 times the k-points along each axis changed the highest line's Grüneisen parameter by 3% or less in 18, and by 10 and 14% in the other two.", "The k-points can move a metal's low modes far: in our tests a denser mesh raised one by half in one metal, and made a large imaginary one real in another."], "caution": "Some of these results are doubtful; see the notes after them.", "structure": {"cell": {"a": 3.084, "c": 12.912}, "sites": [["Ti", "4f", "1/3", "2/3", 0.5893], ["Ge", "2c", "1/3", "2/3", 0.25], ["C", "2a", 0, 0, 0]], "relaxed_in": "r²SCAN", "starting_structure": "a calculated one from the Materials Project"}, "values": {"highest_mode_slope_cm-1_per_GPa": 4.2, "highest_mode_gruneisen_parameter": 1.1, "least_gruneisen_parameter_of_modes_from_50_cm-1": 0.98, "modes": [{"frequency_cm-1": 97, "symmetry": "E2g", "allowed_in": "Raman", "gruneisen_parameter": 2.1, "slope_cm-1_per_GPa": 1.2, "kinetic_energy_and_motion": "Ge 98%"}, {"frequency_cm-1": 109, "symmetry": "E2u", "allowed_in": "neither Raman nor infrared", "gruneisen_parameter": 2.1, "slope_cm-1_per_GPa": 1.4, "kinetic_energy_and_motion": "Ti 90%"}, {"frequency_cm-1": 133, "symmetry": "E1u", "allowed_in": "infrared", "gruneisen_parameter": 2.4, "slope_cm-1_per_GPa": 1.9, "kinetic_energy_and_motion": "Ge 60%, Ti 37%"}, {"frequency_cm-1": 171, "symmetry": "B2u", "allowed_in": "neither Raman nor infrared", "gruneisen_parameter": 1.92, "slope_cm-1_per_GPa": 2.0, "kinetic_energy_and_motion": "Ti 90%"}, {"frequency_cm-1": 187, "symmetry": "B1g", "allowed_in": "neither Raman nor infrared", "gruneisen_parameter": 1.5, "slope_cm-1_per_GPa": 1.7, "kinetic_energy_and_motion": "Ge 93%"}, {"frequency_cm-1": 242, "symmetry": "E1g", "allowed_in": "Raman", "gruneisen_parameter": 1.17, "slope_cm-1_per_GPa": 1.7, "kinetic_energy_and_motion": "Ti 100%"}, {"frequency_cm-1": 242, "symmetry": "E2g", "allowed_in": "Raman", "gruneisen_parameter": 1.35, "slope_cm-1_per_GPa": 2.0, "kinetic_energy_and_motion": "Ti 98%"}, {"frequency_cm-1": 279, "symmetry": "A2u", "allowed_in": "infrared", "gruneisen_parameter": 1.91, "slope_cm-1_per_GPa": 3.2, "kinetic_energy_and_motion": "Ge 60%, Ti 36%"}, {"frequency_cm-1": 354, "symmetry": "A1g", "allowed_in": "Raman", "gruneisen_parameter": 1.26, "slope_cm-1_per_GPa": 2.7, "kinetic_energy_and_motion": "Ti 100%"}, {"frequency_cm-1": 359, "symmetry": "B1g", "allowed_in": "neither Raman nor infrared", "gruneisen_parameter": 1.47, "slope_cm-1_per_GPa": 3.2, "kinetic_energy_and_motion": "Ti 93%"}, {"frequency_cm-1": 594, "symmetry": "B2u", "allowed_in": "neither Raman nor infrared", "gruneisen_parameter": 0.98, "slope_cm-1_per_GPa": 3.5, "kinetic_energy_and_motion": "C 90%; stretches Ti–C"}, {"frequency_cm-1": 610, "symmetry": "A2u", "allowed_in": "infrared", "gruneisen_parameter": 1.04, "slope_cm-1_per_GPa": 3.8, "kinetic_energy_and_motion": "C 89%; stretches Ti–C"}, {"frequency_cm-1": 625, "symmetry": "E1u", "allowed_in": "infrared", "gruneisen_parameter": 1.08, "slope_cm-1_per_GPa": 4.1, "kinetic_energy_and_motion": "C 90%; stretches Ti–C"}, {"frequency_cm-1": 628, "symmetry": "E2u", "allowed_in": "neither Raman nor infrared", "gruneisen_parameter": 1.1, "slope_cm-1_per_GPa": 4.2, "kinetic_energy_and_motion": "C 90%; stretches Ti–C"}], "bulk_modulus_GPa": 166, "percent_change_of_axes_for_1_percent_of_volume": {"a": 0.35, "c": 0.31}}, "measured": ["Measured: bulk modulus 211 GPa (298 K, compression)."], "ground_state": {"method": "r²SCAN", "program": "dft", "energy_above_hull_meV_per_atom": 0, "magnetic_order": "none"}, "notes_on_the_results": {"notes": ["If it's really a metal, free electrons largely hide the infrared lines.", "A separate calculation of its harmonic spectrum, by frozen waves, found no imaginary mode at its own wavevectors."]}, "run_times": {"this_property": ["r²SCAN relaxation in a fixed cell, 3 runs (8 atoms, 1,024 k-points): from 7 s (1 step) to 12 s (3 steps) on 16 vCPUs (AMD EPYC), summing to 27 s.", "r²SCAN relaxation in a fixed cell, 2 runs (8 atoms, 1,024 k-points): 6 s (1 step) and 7 s (2 steps) on 16 vCPUs (AMD EPYC).", "r²SCAN DFPT Γ-point phonons with their ground state, 3 runs (8 atoms, 1,024 k-points): 3.3 to 3.9 min each on 16 vCPUs (AMD EPYC), summing to 11 min.", "Together these used 3.1 vCPU-hours."]}}